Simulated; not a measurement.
{"material": "amorphous Si₇₀Y₃₀ oxynitride with 31% N", "nominal_atomic_percent": {"N": 19.08, "O": 42.48, "Si": 26.91, "Y": 11.53}, "how_its_cells_were_made": "The learned potential PET-MAD-S 1.6 cooled 6 melts of about 102 atoms (starting temperature 3800 to 4200 K) at 84 to 93 K/ps, with its pressure corrected to DFT's, to 45% of their starting temperature, and then to 300 K in a few ps. VASP, in r²SCAN+rVV10 without spin, then relaxed each glass's atoms and volume at 0 K. Springs kept the hot anions from pairing. So fast a quench leaves more disorder than a real glass has, and the composition may really crystallise or unmix.", "cell": "Number 6 of 6. One cell's values scatter about the glass's.", "atoms_in_the_cell": {"N": 20, "O": 44, "Si": 28, "Y": 12}, "structure": {"method": "A learned potential's quench, last relaxed in r²SCAN+rVV10 by our DFT code.", "cubic_cell_side_angstrom": 10.948, "positions_angstrom": {"N": [[2.91, 10.91, 2.98], [2.64, 3.9, 10.53], [5.38, 6.63, 3.44], [4.91, 5.67, 10.08], [6.66, 4.18, 4.85], [0.39, 6.73, 4.67], [9.3, 8.44, 3.96], [10.27, 2.07, 3.66], [8.48, 2.69, 5.68], [2.4, 4.48, 6.11], [7.53, 4.64, 10.25], [0.47, 1.99, 6.17], [9.74, 0.01, 5.4], [4.26, 8.68, 6.77], [4.39, 8.66, 9.72], [9.31, 6.68, 9.21], [0.43, 7.1, 2.03], [3.1, 5.95, 1.85], [1.77, 7.76, 10.65], [8.78, 5.79, 6.04]], "O": [[1.92, 10.02, 6.17], [0.34, 4.43, 2.37], [2.3, 1.81, 1.05], [0.65, 1.79, 9.81], [0.26, 5.69, 7.18], [5.36, 3.1, 0.05], [3.11, 1.43, 9.43], [5.65, 4.97, 1.54], [5.92, 1.58, 5.28], [7.54, 1.95, 3.13], [2.66, 5.73, 8.55], [4.19, 4.24, 3.98], [5.44, 7.46, 0.81], [10.67, 4.28, 4.96], [7.39, 10.25, 4.21], [9.22, 2.0, 1.0], [2.25, 7.15, 6.48], [8.95, 5.92, 2.47], [7.02, 10.8, 10.83], [7.44, 2.02, 9.11], [3.04, 8.35, 4.44], [7.11, 4.13, 7.48], [5.9, 7.07, 8.14], [1.75, 2.98, 4.0], [2.97, 1.88, 6.2], [10.25, 0.25, 8.07], [2.56, 10.33, 0.24], [10.1, 8.73, 7.34], [0.73, 9.34, 3.57], [7.6, 8.94, 1.49], [4.69, 0.69, 1.08], [9.39, 3.83, 8.97], [7.89, 9.99, 7.16], [4.38, 3.64, 8.4], [5.12, 9.54, 3.39], [9.17, 10.91, 2.64], [9.27, 9.65, 10.33], [6.58, 7.93, 5.79], [4.99, 10.84, 8.0], [2.48, 9.69, 8.71], [4.88, 5.88, 5.91], [10.22, 5.17, 0.26], [3.03, 8.42, 1.95], [7.02, 8.17, 9.95]], "Si": [[1.88, 5.68, 7.17], [2.1, 2.32, 10.36], [7.1, 2.48, 4.64], [9.91, 1.79, 5.42], [1.81, 2.95, 5.72], [10.38, 5.71, 1.78], [3.11, 0.4, 1.38], [4.14, 9.5, 8.28], [10.88, 7.94, 3.58], [0.22, 3.5, 3.65], [5.98, 4.6, 10.9], [5.5, 7.37, 10.02], [2.02, 7.25, 1.31], [5.41, 5.26, 4.37], [2.8, 9.01, 10.28], [3.53, 9.34, 3.17], [9.5, 10.21, 7.0], [3.62, 4.7, 9.4], [4.8, 6.4, 1.86], [10.44, 5.76, 5.69], [5.35, 7.3, 6.64], [7.96, 4.35, 6.06], [8.99, 10.06, 4.07], [9.11, 1.59, 2.5], [9.19, 5.23, 9.96], [7.76, 3.58, 8.9], [7.75, 9.32, 10.86], [2.71, 8.63, 6.02]], "Y": [[9.4, 1.12, 9.98], [2.53, 6.02, 4.22], [7.56, 7.43, 3.12], [6.47, 10.76, 2.19], [1.56, 0.76, 7.89], [3.61, 3.67, 1.61], [5.39, 1.23, 9.86], [10.75, 8.17, 9.46], [1.21, 0.24, 4.36], [4.62, 3.35, 6.37], [8.16, 7.54, 7.52], [6.08, 10.25, 5.9]]}}, "density": {"method": "The volume that VASP's r²SCAN+rVV10 gave after the learned potential's quench.", "known_error": "It was 4% from the measured density (root mean square) in 45 oxide glasses and dense films.", "g_per_cm3": 3.59}, "thermal_conductivity": {"method": "Calculated by the harmonic theory of Allen and Feldman, in r²SCAN+rVV10 without spin, by our plane-wave PAW DFT code. That relaxed the cell's atoms again at its volume, to 0.003 eV/Å, and found its force constants by perturbation theory, at 500 eV and Γ. They were interpolated to 4×4×4 wavevectors, with the long-ranged forces of the Born charges. A mode's diffusivity sums its couplings to the others by the heat flux, and we gave that sum's delta function a Gaussian's standard deviation of 1.4 meV, which is four spacings of the lower half of the modes. The modes have Bose–Einstein statistics, and the structure is frozen at every temperature. Anharmonicity, the long free paths of sound waves, any electrons' heat and a film's interfaces are left out.", "known_error": "It usually reads low, and it failed its check on films. For about 55 bulk oxide glasses at room temperature, it gave a median 0.8 of the measured value, and 0.65 to 1.1 for eight in ten. About a quarter of those were measured as diffusivities, which we multiplied by our own heat capacities. For 19 oxide and nitride films the median was 0.8 too, but that range was 0.5 to 1.6, and it predicted the changes between one laboratory's films no better than assuming none. In–Zn and In–Ga–Zn oxides read 0.45 to 0.75, and no oxide of Hf or Zr could be checked. Other temperatures are nearly unchecked, and the cold values can be much lower still, as Si₃N₄'s was at 100 K.", "at_300_k_w_per_m_k": 0.819, "along_x_y_and_z_at_300_k_w_per_m_k": [0.788, 0.814, 0.855], "by_temperature_w_per_m_k": {"100 K": 0.391, "150 K": 0.553, "200 K": 0.669, "250 K": 0.755, "300 K": 0.819, "400 K": 0.908, "500 K": 0.964, "600 K": 1.0}}, "dielectric_response": {"method": "Perturbation theory in r²SCAN+rVV10 by our DFT code, on a shifted 2×2×2 mesh, with the ions' part from the harmonic modes at Γ. One soft mode can dominate that part in a cell.", "known_error": "These weren't themselves checked against measurements. In 356 oxide cells both constants were a median 2% above those of a method in VASP, whose static constant erred by about 25% against measured oxides. That one was 1.6 to 1.8 times too high for five of nine films with much La or Zr, and only 0.4 to 0.6 of the four highest measured constants, those of Nb₂O₅, SrTa₂O₆, LaLuO₃ and a bismuth borate.", "electronic_dielectric_constant": 3.35, "static_dielectric_constant": 10.5, "mean_born_charges_e": {"N": -2.33, "O": -1.98, "Si": 3.19, "Y": 3.69}}, "run_times": ["r²SCAN+rVV10 relaxation, perturbation theory with a field and Allen–Feldman sums in our DFT code (104 atoms): 454 s on 16 vCPUs (AMD EPYC)."]}